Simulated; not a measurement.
{"formula": "AgMgSn2Te4", "space_group": "P2/m", "property": "surface energy and work function", "of": {"face": "(0 0 1)", "termination": "half a plane of MgSn, with Te at 1.70 Å beneath it as cut"}, "method": {"name": "r²SCAN+rVV10 on a slab", "program": "dft", "known_error": "In our r²SCAN tests, work functions were 0.2 eV too low on average and up to 0.7 (37 faces of 16 crystals), and five elements' mean surface energies within 21% of measurement; compounds' are untested."}, "notes": ["The surface stress is rough: in our test on one face of a metal, it went from 0.8 to 1.9 N/m with the mesh and the thickness.", "The cut leaves half of one plane on each side, and a face that ends in a whole plane can have very different values.", "The cut breaks 9.4 Mg–Te (2.96 to 2.97 Å) and 9.4 Sn–Te (3.09 Å) bonds per nm², for the two new faces together.", "The slab is bare and stoichiometric. A learned potential (PET-OMat) chose its cut and starting positions, from which r²SCAN+rVV10 relaxed it, with its middle held. A reconstruction may have been missed, and no other thickness was tried.", "The values leave out spin–orbit coupling."], "caution": "Some of these results are doubtful; see the notes after them.", "values": {"surface_energy_J_per_m2": 0.55, "work_function_eV": 4.7, "tensile_surface_stress_averaged_over_directions_N_per_m": -0.1, "outer_atoms_move_out_from_slab_middle_A": {"Mg": -2.25, "Sn": -0.01}}, "structure": {"cell": {"a": 7.442, "b": 4.284, "c": 7.481, "beta": 109.55}, "sites": [["Ag", "1a", 0, 0, 0], ["Mg", "1f", 0, 0.5, 0.5], ["Sn", "1e", 0.5, 0.5, 0], ["Sn", "1g", 0.5, 0, 0.5], ["Te", "2m", 0.2342, 0, 0.7405], ["Te", "2n", 0.2345, 0.5, 0.2479]], "relaxed_in": "r²SCAN+rVV10", "starting_structure": "a calculated one from the Alexandria database", "slab": {"atoms": 32, "thickness_A": 14.1, "surface_cell": {"a": 7.44, "b": 8.57, "gamma": 90.0}}}, "ground_state": {"method": "r²SCAN+rVV10", "program": "dft", "energy_above_hull_meV_per_atom": 31, "magnetic_order": "none"}, "notes_on_the_results": {"notes": ["Relaxing forms new Ag–Mg bonds of 2.79 Å.", "It moves Mg atoms by up to 2.3 Å, so the values are of a face that has rearranged, and may no longer end as it was cut.", "Another cut of this face gives 0.5 J/m²."]}, "run_times": {"this_property": ["The learned potential PET-OMat, first guess at the structure, which DFT may not use (8 atoms): 10 s on 4 vCPUs (AMD EPYC).", "The learned potential PET-OMat, screening and relaxations of candidate slabs, 3 runs (at most 112 atoms): from 40 s (1 face) to 3.5 min (14 faces) on 16 vCPUs (AMD EPYC), summing to 5.0 min.", "r²SCAN+rVV10 relaxation in a fixed cell, 5 runs (cell with vacuum): from 2.0 min (32 atoms, 25 k-points, 7 steps) to 4.8 min (32 atoms, 25 k-points, 6 steps) on 16 vCPUs (Intel Xeon), summing to 14 min.", "r²SCAN+rVV10 single point, 8 runs: from 26 s (8 atoms, 1,001 k-points) to 2.2 min (32 atoms, 56 k-points, cell with vacuum) on 16 vCPUs, summing to 12 min.", "Together these used 8.2 vCPU-hours.", "These runs were for 5 cuts of its faces together."]}}